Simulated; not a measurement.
{"formula": "Cd2PdNpO6", "space_group": "C2/m", "property": "Bader charges", "method": {"name": "r²SCAN+U (U = 1 eV on Np), with Bader's analysis of the density", "program": "our DFT code", "known_error": "In our tests on over 100 crystals, our DFT code's and VASP's mean charges of an element differed by 0.01 e in the median, and by about 0.3 e at most, in perchlorates, where our DFT code's match a calculation with all the electrons."}, "notes": ["Sites are numbered by element in the order of the structure's list, and are given only where an element's atoms differ by 0.05 e or more.", "A Bader charge is not an oxidation state: in a salt it's usually smaller, and in an alloy it also counts how the atoms share the space.", "Our own script averages the atoms' charges, and gives any maximum of the density on a bond between two like atoms of a non-metal or metalloid to those atoms.", "The values leave out spin–orbit coupling.", "The remaining notes are on the crystal's structure and ground state.", "The ground state's moments on neptunium are the spins alone, without the orbital moments that spin–orbit coupling brings. The real moments on neptunium, and their order, may be quite different, or they may vanish.", "r²SCAN+U can choose the wrong magnetic order, or give one to a crystal that really has none."], "caution": "The crystal's structure or ground state is in some doubt; see the notes after the results.", "values": {"mean_charges_e": {"Cd": 1.34, "Pd": 0.95, "Np": 2.82, "O": -1.07}, "charges_of_unlike_sites_e": {"O1": -1.03, "O2": -1.1}, "mean_basin_volumes_Å3": {"Cd": 15.2, "Pd": 17.5, "Np": 14.2, "O": 12.8}}, "structure": {"cell": {"a": 10.901, "b": 5.633, "c": 5.051, "beta": 116.38}, "sites": [["Cd", "4i", 0.2407, 0, 0.6844], ["Pd", "2a", 0, 0, 0], ["Np", "2d", 0, 0.5, 0.5], ["O", "4i", 0.3272, 0, 0.1605], ["O", "8j", 0.0918, 0.2384, 0.3244]], "relaxed_in": "r²SCAN+U (U = 1 eV on Np)", "starting_structure": "a calculated one from the Alexandria database"}, "ground_state": {"method": "r²SCAN+U", "program": "our DFT code", "energy_above_hull_meV_per_atom": 32, "magnetic_order": "antiferromagnetic", "kind_of_order_is_decided_in_this_method": false}, "notes_on_the_results": {"notes": ["The remaining notes are on the crystal's structure and ground state.", "The magnetic order is undecided, since the lowest states are too close to rank with confidence.", "The gap depends on the order: in r²SCAN+U and on the same k-points, another state, with a net moment of 1.0 μB per formula unit, has a gap that is 0.09 eV narrower."]}, "run_times": {"this_property": ["Our DFT code, r²SCAN+U single point with Bader charges (20 atoms, 160 k-points, spin-polarised): 1.9 min on 16 vCPUs (Intel Xeon)."]}}